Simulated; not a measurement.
{"formula": "Pd6Ga2B", "space_group": "Fm-3m", "property": "electric field gradients and quadrupole couplings", "method": {"name": "r²SCAN", "program": "our DFT code", "known_error": "In our tests on 74 crystals, 83 quadrupole couplings of various elements lay typically 10% from the measured ones, and within 25% four times in five, though small ones can be far off."}, "notes": ["The gradients are for atoms at rest. Vzz is the tensor's principal value of largest size. A coupling is the size of eQVzz/h, for the isotope's tabulated quadrupole moment Q (Stone, IAEA, INDC(NDS)-0833, 2021).", "The gradient at Pd is what is left of large parts that cancel. In our repeats of gradients over 0.3 × 10²¹ V/m² that passed our other checks, our DFT code's and VASP's sizes differed by over a quarter at 3 of 36 sites of Pd and 12 of 55 of Pt."], "structure": {"cell": {"a": 7.99}, "sites": [["Pd", "24e", 0.2553, 0, 0], ["Ga", "8c", 0.25, 0.25, 0.25], ["B", "4a", 0, 0, 0]], "relaxed_in": "r²SCAN", "starting_structure": "a calculated one from the Alexandria database"}, "values": {"sites": {"Pd": {"Vzz_1e21_V_per_m2": -3.84, "asymmetry": 0.0, "Vzz_axis": "along ⟨100⟩ (towards a neighbouring B)", "isotope": "105Pd", "quadrupole_coupling_size_MHz": 61.3, "highest_NQR_line_MHz": 18.4}, "Ga": {"Vzz_1e21_V_per_m2": 0.0}, "B": {"Vzz_1e21_V_per_m2": 0.0}}}, "ground_state": {"method": "r²SCAN", "program": "our DFT code", "energy_above_hull_meV_per_atom": 75, "magnetic_order": "none"}, "notes_on_the_results": {"notes": ["Among the atoms of Pd, Vzz lies along 3 different directions.", "By Löwdin's projections, Pd's d orbitals hold 9.26 electrons, and dxy + dx²−y² − (dxz + dyz)/2 − dz² is +0.16, with z along the axis of Vzz. These counts move charge from anions to cations, so they compare only between sites with like neighbours, and to about 0.03 electron. A positive imbalance makes Vzz more positive, but uneven p orbitals, which aren't counted, often outweigh it."]}, "run_times": {"this_property": ["Our DFT code, r²SCAN single point with electric field gradients, 2 runs (9 atoms): 13 s (11×11×11 k-mesh) and 23 s (15×15×15 k-mesh) on 4 vCPUs (AMD EPYC).", "Our DFT code, r²SCAN single point (9 atoms, 9×9×9 k-mesh): 12 s on 4 vCPUs (AMD EPYC).", "Together these used 3.2 vCPU-minutes."]}}